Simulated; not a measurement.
{"material": "VIr₃ on Si(110)", "family": "metallic compounds on silicon and germanium", "design": {"semiconductor": "Si", "face": "(110)", "contact": "VIr3"}, "name": "VIr₃ on Si(110)", "semiconductor": "Si", "semiconductor_face": "(110)", "contact": "VIr3", "contact_structure": "relaxed from COD 1538096", "contact_space_group": "Pm-3m", "spin": "none, so any magnetic order is left out", "terminating_element": null, "segregated_element": null, "method": "Periodic cells of alternating semiconductor and contact, each with two interfaces and its own orientation of the contact, which takes the strain. The learned potential PET-MAD chose each cell's endings and arrangement. Our DFT code then relaxed all but the semiconductor's middle in r²SCAN (PAW, 480 eV). A barrier joins r²SCAN's Fermi level to the bulk's HSE06 band edges through the electrostatic potential in that middle, with spin–orbit coupling in the valence edge. It and the interface energy are means of the cell's two interfaces. The interface energy is against the bulk semiconductor and the strained contact, whose strain energy is the learned potential's, at the chemical potentials given, which are in the middle of any range that is left free, and against the pure element for any added atoms. That with no reservoir has each cell at the potentials that favour it least, of those that the two crystals allow. A relaxation has settled once its forces are under 0.12 eV/Å and the next step promises under 0.03 eV, or once they are under 0.35 eV/Å and two steps have gained under 0.03 eV.", "check_against_measurements": {"summary": "This method failed its comparison with measurements on such contacts. Against published barriers of 12 compound contacts on Si and Ge, half of them sputtered nitrides and most with one reading, it was 0.30 eV off (root mean square). The difference between two contacts was 0.36 eV off, which is worse than the 0.26 eV of predicting none, and had the right sign in only 7 of 18 pairs that differ by 0.2 eV or more. Three of the nitrides, including the worst miss, had an amorphous layer at the interface, which the calculation lacks, but it fails without them too. SiGe and interface energies are unchecked. So these values are this method's, and aren't known to be a real contact's.", "properties": {}}, "notes": ["every interface is clean and at 0 K; the search lets the outer 3 to 4 Å of each crystal mix, which for a reactive metal can take up most or all of the contact, as that may be only 11 Å thick", "the search is short and can miss the lowest arrangement, and the barriers have no image lowering or band bending", "the k-mesh is shifted to leave out the zone's centre, so states at a band's very edge aren't sampled; a negative barrier means that the Fermi level lies in the band, and its size is rough", "VASP supplied the band edges' small steps from the k-mesh to the true extrema, and the spin–orbit shift"], "caution": "Some of these results are doubtful; see the notes after them.", "electron_barrier_eV": 0.67, "hole_barrier_eV": 0.45, "hse06_band_gap_eV": 1.12, "interface_energy_J_per_m2": -0.17, "interface_energy_with_no_reservoir_J_per_m2": 0.34, "values_are": "means over the cells", "cells_without_a_result": 0, "barrier_standard_error_eV": 0.1, "barrier_standard_error_is": "from the 0.14 eV by which such a contact's cells usually scatter", "chemical_potentials_against_the_elements_eV": {"Si": 0.0, "V": -1.07, "Ir": -0.36}, "cells": [{"contact_face": "(110)", "contact_strains_percent": [1.0, 1.0], "area_angstrom2": 41.8, "formula": "Ir35Si52V8", "electron_barrier_eV": 0.6, "hole_barrier_eV": 0.52, "interface_energy_J_per_m2": -0.17, "rough_electron_barriers_at_the_semiconductors_upper_and_lower_faces_from_the_field_in_its_middle_eV": [0.67, 0.53], "depth_of_the_deepest_atom_whose_bonding_differs_from_the_bulks_angstrom": 3.7, "k_mesh": [4, 4, 1], "largest_force_eV_per_angstrom": 0.06, "relaxation_settled": true, "thickest_mixed_layer_angstrom": 3.2, "contact_atoms": 43, "contact_atoms_over_3.6_angstrom_from_the_semiconductors": 21, "structure_from_the_learned_potential": {"lattice_angstrom": [[3.846, 5.44, 0.0], [-3.846, 5.44, 0.0], [0.029, 2.753, 38.29]], "species": ["V", "Ir", "Ir", "V", "Ir", "Ir", "Ir", "Ir", "Si", "Si", "Ir", "Ir", "Ir", "Si", "Si", "Si", "Si", "Si", "Si", "Si", "Si", "Si", "Si", "Si", "Si", "Si", "Si", "Si", "Si", "Si", "Si", "Si", "Si", "Si", "Si", "Si", "Si", "Si", "Si", "Si", "Si", "Si", "Si", "Si", "Si", "Si", "Si", "Si", "Si", "Si", "Si", "Si", "Si", "Si", "Si", "Si", "Ir", "Si", "Si", "Si", "Ir", "Si", "Si", "Ir", "Ir", "Si", "Si", "Ir", "Ir", "Ir", "Ir", "V", "V", "Ir", "Ir", "Ir", "Ir", "Ir", "Ir", "V", "V", "Ir", "Ir", "Ir", "Ir", "Ir", "Ir", "V", "V", "Ir", "Ir", "Ir", "Ir", "Ir", "Ir"], "cartesian_positions_angstrom": [[0.273, 4.01, -15.147], [0.258, 6.753, -15.169], [0.259, 1.321, -15.163], [0.286, 9.457, -15.097], [2.19, 5.228, -13.88], [-1.63, 5.285, -13.797], [-1.691, 2.645, -13.691], [-1.701, 8.024, -13.536], [0.383, 1.074, -12.805], [0.245, 6.676, -12.778], [0.242, 9.544, -12.087], [0.342, 4.367, -11.974], [2.371, 6.304, -11.411], [-1.576, 3.22, -11.341], [2.153, 3.045, -11.207], [-3.603, 5.296, -9.934], [0.041, 5.277, -9.778], [-1.779, 6.784, -9.567], [1.922, 6.566, -9.191], [-0.034, 9.573, -7.813], [0.026, 4.044, -7.744], [1.948, 2.691, -7.672], [-1.93, 2.767, -7.592], [-1.909, 6.789, -5.757], [1.916, 6.79, -5.73], [-3.844, 5.438, -5.814], [0.005, 5.416, -5.8], [0.0, 9.519, -3.846], [0.0, 4.08, -3.846], [1.923, 2.72, -3.846], [-1.923, 2.72, -3.846], [-1.923, 6.8, -1.923], [1.923, 6.8, -1.923], [-3.846, 5.44, -1.923], [0.0, 5.44, -1.923], [0.0, 9.519, 0.0], [0.0, 4.08, 0.0], [-1.923, 8.159, 0.0], [-1.923, 2.72, 0.0], [-1.923, 6.8, 1.923], [1.923, 6.8, 1.923], [-3.846, 5.44, 1.923], [0.0, 5.44, 1.923], [0.0, 9.519, 3.846], [0.0, 4.08, 3.846], [-1.923, 8.159, 3.846], [-1.923, 2.72, 3.846], [-1.907, 6.759, 5.73], [1.901, 6.83, 5.766], [-3.847, 5.437, 5.79], [0.017, 5.412, 5.809], [2.006, 8.11, 7.752], [1.847, 2.65, 7.627], [-0.361, 9.743, 7.851], [0.01, 4.072, 7.767], [2.345, 6.154, 8.916], [0.588, 8.477, 9.648], [-1.618, 6.841, 9.568], [0.198, 5.315, 9.827], [4.332, 5.361, 10.207], [2.294, 6.319, 11.28], [-1.524, 3.261, 11.236], [2.23, 3.083, 11.217], [0.364, 4.317, 12.005], [0.279, 9.609, 12.281], [0.324, 1.145, 12.801], [0.276, 6.625, 12.804], [2.172, 2.596, 13.534], [2.226, 8.109, 13.626], [-1.602, 5.317, 13.808], [2.202, 5.28, 13.877], [0.306, 9.48, 15.104], [0.296, 4.044, 15.126], [0.294, 1.351, 15.168], [0.292, 6.797, 15.167], [2.212, 5.43, 16.483], [-1.623, 5.422, 16.449], [2.214, 2.704, 16.434], [2.218, 8.145, 16.436], [0.297, 1.335, 17.822], [0.301, 6.779, 17.817], [0.293, 4.059, 17.797], [0.292, 9.501, 17.803], [2.214, 2.701, 19.136], [2.215, 8.132, 19.117], [-1.631, 5.421, 19.144], [2.213, 5.416, 19.166], [0.303, 9.5, 20.462], [0.295, 4.059, 20.47], [0.292, 1.34, 20.489], [0.291, 6.779, 20.491], [-1.632, 5.418, 21.833], [2.213, 5.425, 21.861], [2.211, 8.153, 21.801], [2.216, 2.7, 21.836]]}, "structure_relaxed_in_r2scan": {"lattice_angstrom": [[3.846, 5.44, 0.0], [-3.846, 5.44, 0.0], [0.05, 2.764, 38.313]], "species": ["V", "Ir", "Ir", "V", "Ir", "Ir", "Ir", "Ir", "Si", "Si", "Ir", "Ir", "Ir", "Si", "Si", "Si", "Si", "Si", "Si", "Si", "Si", "Si", "Si", "Si", "Si", "Si", "Si", "Si", "Si", "Si", "Si", "Si", "Si", "Si", "Si", "Si", "Si", "Si", "Si", "Si", "Si", "Si", "Si", "Si", "Si", "Si", "Si", "Si", "Si", "Si", "Si", "Si", "Si", "Si", "Si", "Si", "Ir", "Si", "Si", "Si", "Ir", "Si", "Si", "Ir", "Ir", "Si", "Si", "Ir", "Ir", "Ir", "Ir", "V", "V", "Ir", "Ir", "Ir", "Ir", "Ir", "Ir", "V", "V", "Ir", "Ir", "Ir", "Ir", "Ir", "Ir", "V", "V", "Ir", "Ir", "Ir", "Ir", "Ir", "Ir"], "cartesian_positions_angstrom": [[0.28, 3.956, -15.157], [0.246, 6.689, -15.189], [0.26, 1.289, -15.172], [0.278, 9.41, -15.129], [2.188, 5.249, -13.883], [-1.616, 5.256, -13.805], [-1.723, 2.596, -13.726], [-1.728, 8.012, -13.543], [0.403, 1.017, -12.821], [0.229, 6.686, -12.795], [0.218, 9.526, -12.096], [0.364, 4.436, -11.922], [2.399, 6.39, -11.412], [-1.555, 3.287, -11.43], [2.117, 3.028, -11.223], [-3.606, 5.269, -9.963], [0.064, 5.29, -9.737], [-1.792, 6.765, -9.581], [1.903, 6.639, -9.219], [-0.035, 9.572, -7.806], [0.026, 4.053, -7.719], [1.942, 2.682, -7.673], [-1.926, 2.787, -7.557], [-1.908, 6.791, -5.753], [1.917, 6.786, -5.721], [-3.844, 5.438, -5.809], [0.006, 5.417, -5.792], [0.0, 9.519, -3.846], [0.0, 4.08, -3.846], [1.923, 2.72, -3.846], [-1.923, 2.72, -3.846], [-1.923, 6.8, -1.923], [1.923, 6.8, -1.923], [-3.846, 5.44, -1.923], [0.0, 5.44, -1.923], [0.0, 9.519, 0.0], [0.0, 4.08, 0.0], [-1.923, 8.159, 0.0], [-1.923, 2.72, 0.0], [-1.923, 6.8, 1.923], [1.923, 6.8, 1.923], [-3.846, 5.44, 1.923], [0.0, 5.44, 1.923], [0.0, 9.519, 3.846], [0.0, 4.08, 3.846], [-1.923, 8.159, 3.846], [-1.923, 2.72, 3.846], [-1.917, 6.772, 5.728], [1.882, 6.833, 5.761], [-3.859, 5.451, 5.784], [0.003, 5.415, 5.8], [1.95, 8.12, 7.722], [1.843, 2.674, 7.623], [-0.395, 9.805, 7.858], [-0.042, 4.05, 7.736], [2.313, 6.215, 8.946], [0.566, 8.565, 9.623], [-1.583, 6.861, 9.57], [0.211, 5.288, 9.764], [4.321, 5.418, 10.202], [2.386, 6.381, 11.325], [-1.516, 3.291, 11.258], [2.23, 3.128, 11.209], [0.378, 4.4, 11.963], [0.304, 9.551, 12.302], [0.367, 1.091, 12.822], [0.286, 6.677, 12.818], [2.163, 2.58, 13.512], [2.235, 8.082, 13.667], [-1.585, 5.3, 13.823], [2.223, 5.276, 13.864], [0.325, 9.45, 15.096], [0.314, 4.005, 15.155], [0.313, 1.324, 15.189], [0.306, 6.747, 15.189], [2.227, 5.372, 16.482], [-1.605, 5.386, 16.466], [2.234, 2.656, 16.483], [2.237, 8.116, 16.456], [0.311, 1.289, 17.838], [0.313, 6.733, 17.838], [0.312, 4.03, 17.804], [0.311, 9.466, 17.812], [2.236, 2.672, 19.159], [2.23, 8.108, 19.126], [-1.616, 5.399, 19.154], [2.23, 5.396, 19.157], [0.322, 9.457, 20.456], [0.312, 4.012, 20.485], [0.307, 1.307, 20.503], [0.314, 6.752, 20.508], [-1.616, 5.395, 21.831], [2.23, 5.391, 21.84], [2.227, 8.101, 21.811], [2.229, 2.672, 21.842]]}}, {"contact_face": "(110)", "contact_strains_percent": [1.0, 1.0], "area_angstrom2": 62.8, "formula": "Ir51Si85V15", "electron_barrier_eV": 0.73, "hole_barrier_eV": 0.39, "interface_energy_J_per_m2": -0.17, "rough_electron_barriers_at_the_semiconductors_upper_and_lower_faces_from_the_field_in_its_middle_eV": [0.61, 0.85], "k_mesh": [4, 4, 1], "largest_force_eV_per_angstrom": 0.099, "relaxation_settled": true, "thickest_mixed_layer_angstrom": 3.1, "contact_atoms": 66, "contact_atoms_over_3.6_angstrom_from_the_semiconductors": 35, "structure_from_the_learned_potential": {"lattice_angstrom": [[3.846, 5.44, 0.0], [-7.693, 5.44, 0.0], [-2.714, 0.93, 40.999]], "species": ["Ir", "Ir", "Ir", "Ir", "Ir", "Ir", "V", "V", "V", "Ir", "Ir", "Ir", "Si", "Si", "Si", "Ir", "Ir", "Ir", "Si", "Si", "Si", "Ir", "Ir", "Si", "Ir", "Si", "Si", "Si", "Si", "Si", "Si", "Si", "Si", "Si", "Si", "Si", "Si", "Si", "Si", "Si", "Si", "Si", "Si", "Si", "Si", "Si", "Si", "Si", "Si", "Si", "Si", "Si", "Si", "Si", "Si", "Si", "Si", "Si", "Si", "Si", "Si", "Si", "Si", "Si", "Si", "Si", "Si", "Si", "Si", "Si", "Si", "Si", "Si", "Si", "Si", "Si", "Si", "Si", "Si", "Si", "Si", "Si", "Si", "Si", "Si", "Si", "Si", "Si", "Si", "Si", "Si", "Si", "Si", "Si", "Si", "Si", "Si", "Si", "Ir", "Ir", "Si", "Si", "Si", "Ir", "Ir", "Ir", "Ir", "Si", "Si", "Ir", "Ir", "Ir", "V", "V", "V", "Ir", "Ir", "Ir", "Ir", "Ir", "Ir", "V", "V", "V", "Ir", "Ir", "Ir", "Ir", "Ir", "Ir", "Ir", "Ir", "Ir", "V", "V", "V", "Ir", "Ir", "Ir", "Ir", "Ir", "Ir", "Ir", "Ir", "Ir", "V", "V", "V", "Ir", "Ir", "Ir"], "cartesian_positions_angstrom": [[-2.74, 2.95, -17.272], [2.432, 4.727, -17.27], [-4.003, 6.552, -17.279], [-1.458, 7.462, -17.231], [-6.602, 5.673, -17.188], [-0.158, 3.79, -17.213], [0.438, 6.059, -16.048], [-4.741, 4.342, -16.02], [1.718, 2.336, -15.954], [-0.904, 1.562, -15.758], [-3.396, 8.865, -15.752], [-2.131, 5.119, -15.7], [-3.749, 6.698, -14.923], [2.537, 4.726, -14.774], [-2.758, 2.931, -14.771], [-1.22, 7.505, -14.6], [0.268, 3.922, -14.611], [-5.286, 6.258, -13.274], [-6.041, 4.091, -13.712], [0.028, 1.213, -13.583], [-0.152, 5.922, -13.19], [-1.822, 4.093, -12.878], [2.132, 5.188, -12.493], [-2.778, 6.288, -12.769], [-1.57, 8.028, -11.802], [0.074, 4.008, -11.448], [-5.663, 8.078, -11.713], [-2.762, 2.177, -11.746], [-3.605, 9.35, -11.483], [-4.039, 4.527, -11.72], [-1.84, 6.902, -9.728], [-0.047, 5.358, -9.499], [-1.987, 1.277, -9.683], [-5.725, 6.903, -9.626], [-3.786, 10.913, -9.694], [-3.793, 5.562, -9.603], [-1.9, 8.19, -7.738], [1.942, 2.757, -7.67], [-0.023, 4.022, -7.61], [-1.946, 2.682, -7.734], [-3.822, 9.567, -7.725], [-3.826, 4.108, -7.738], [-1.919, 6.828, -5.794], [-5.746, 6.8, -5.772], [-1.933, 1.353, -5.783], [-3.823, 5.437, -5.782], [0.01, 0.012, -5.775], [-0.017, 5.444, -5.747], [-3.846, 4.08, -3.846], [-3.846, 9.519, -3.846], [0.0, 4.08, -3.846], [-1.923, 8.159, -3.846], [1.923, 2.72, -3.846], [-1.923, 2.72, -3.846], [-1.923, 6.8, -1.923], [-5.77, 6.8, -1.923], [-1.923, 1.36, -1.923], [-3.846, 5.44, -1.923], [0.0, 0.0, -1.923], [0.0, 5.44, -1.923], [-3.846, 4.08, 0.0], [-3.846, 9.519, 0.0], [0.0, 4.08, 0.0], [-1.923, 8.159, 0.0], [1.923, 2.72, 0.0], [-1.923, 2.72, 0.0], [-1.923, 6.8, 1.923], [-5.77, 6.8, 1.923], [-1.923, 1.36, 1.923], [-3.846, 5.44, 1.923], [0.0, 0.0, 1.923], [0.0, 5.44, 1.923], [-3.846, 4.08, 3.846], [-3.846, 9.519, 3.846], [0.0, 4.08, 3.846], [-1.923, 8.159, 3.846], [1.923, 2.72, 3.846], [-1.923, 2.72, 3.846], [-1.932, 6.805, 5.776], [-5.774, 6.789, 5.724], [-1.92, 1.354, 5.819], [-3.845, 5.445, 5.724], [0.002, -0.007, 5.777], [-0.013, 5.441, 5.819], [-3.841, 4.041, 7.584], [1.906, 2.754, 7.58], [-3.856, 9.516, 7.713], [-1.923, 8.154, 7.714], [-0.009, 4.096, 7.78], [-1.923, 2.698, 7.781], [-5.801, 6.786, 9.409], [-3.835, 5.444, 9.414], [-1.86, 6.736, 9.606], [-0.077, 0.041, 9.612], [0.008, 4.937, 10.038], [-1.956, 1.853, 10.04], [1.908, 2.788, 11.219], [-3.851, 4.001, 11.224], [2.072, 5.189, 11.3], [-0.172, 7.046, 11.301], [-0.964, 3.39, 11.604], [-6.993, 5.181, 11.888], [-2.64, 7.034, 11.889], [-4.204, 8.473, 12.93], [-1.585, 9.179, 12.934], [-2.571, 4.816, 13.02], [0.636, 1.964, 13.018], [2.234, 6.537, 13.298], [-0.322, 5.684, 13.293], [-3.448, 2.459, 14.205], [1.511, 4.325, 14.208], [-4.819, 6.109, 14.317], [-2.376, 7.082, 14.471], [-7.259, 5.134, 14.472], [-0.967, 3.388, 14.504], [-5.429, 3.832, 15.648], [-4.208, 8.388, 15.646], [0.963, 2.038, 15.683], [-2.907, 4.742, 15.684], [2.22, 6.547, 15.741], [-0.322, 5.677, 15.736], [1.575, 4.291, 17.002], [-3.517, 2.485, 17.007], [-4.819, 6.108, 16.983], [-7.381, 5.199, 17.026], [-0.973, 3.392, 17.041], [-2.262, 7.023, 17.025], [0.957, 2.027, 18.376], [-0.346, 5.665, 18.4], [-5.457, 3.84, 18.371], [-4.184, 8.38, 18.368], [-1.6, 1.122, 18.412], [-2.899, 4.754, 18.382], [-0.973, 3.39, 19.73], [-2.264, 7.017, 19.701], [-7.379, 5.193, 19.706], [1.586, 4.299, 19.72], [-3.538, 2.489, 19.724], [-4.818, 6.11, 19.726], [-1.625, 1.126, 21.09], [-2.904, 4.747, 21.079], [-4.186, 8.378, 21.061], [0.945, 2.029, 21.048], [-0.34, 5.661, 21.062], [-5.472, 3.842, 21.056], [-3.542, 2.495, 22.384], [-4.801, 6.094, 22.409], [1.597, 4.29, 22.367], [-0.951, 3.402, 22.427], [-2.256, 7.018, 22.422], [-7.393, 5.21, 22.418]]}, "structure_relaxed_in_r2scan": {"lattice_angstrom": [[3.846, 5.44, 0.0], [-7.693, 5.44, 0.0], [-2.734, 1.077, 40.989]], "species": ["Ir", "Ir", "Ir", "Ir", "Ir", "Ir", "V", "V", "V", "Ir", "Ir", "Ir", "Si", "Si", "Si", "Ir", "Ir", "Ir", "Si", "Si", "Si", "Ir", "Ir", "Si", "Ir", "Si", "Si", "Si", "Si", "Si", "Si", "Si", "Si", "Si", "Si", "Si", "Si", "Si", "Si", "Si", "Si", "Si", "Si", "Si", "Si", "Si", "Si", "Si", "Si", "Si", "Si", "Si", "Si", "Si", "Si", "Si", "Si", "Si", "Si", "Si", "Si", "Si", "Si", "Si", "Si", "Si", "Si", "Si", "Si", "Si", "Si", "Si", "Si", "Si", "Si", "Si", "Si", "Si", "Si", "Si", "Si", "Si", "Si", "Si", "Si", "Si", "Si", "Si", "Si", "Si", "Si", "Si", "Si", "Si", "Si", "Si", "Si", "Si", "Ir", "Ir", "Si", "Si", "Si", "Ir", "Ir", "Ir", "Ir", "Si", "Si", "Ir", "Ir", "Ir", "V", "V", "V", "Ir", "Ir", "Ir", "Ir", "Ir", "Ir", "V", "V", "V", "Ir", "Ir", "Ir", "Ir", "Ir", "Ir", "Ir", "Ir", "Ir", "V", "V", "V", "Ir", "Ir", "Ir", "Ir", "Ir", "Ir", "Ir", "Ir", "Ir", "V", "V", "V", "Ir", "Ir", "Ir"], "cartesian_positions_angstrom": [[-2.733, 2.796, -17.244], [2.448, 4.594, -17.259], [-4.008, 6.391, -17.266], [-1.402, 7.304, -17.208], [-6.574, 5.522, -17.222], [-0.112, 3.648, -17.186], [0.473, 5.926, -16.02], [-4.676, 4.182, -16.011], [1.738, 2.178, -15.922], [-0.846, 1.419, -15.761], [-3.35, 8.743, -15.762], [-2.081, 4.991, -15.759], [-3.683, 6.563, -14.935], [2.568, 4.582, -14.778], [-2.688, 2.792, -14.747], [-1.217, 7.371, -14.584], [0.276, 3.8, -14.601], [-5.24, 6.166, -13.281], [-5.983, 4.008, -13.766], [0.108, 1.058, -13.615], [-0.085, 5.827, -13.186], [-1.796, 4.014, -12.881], [2.238, 5.007, -12.478], [-2.72, 6.24, -12.73], [-1.619, 8.052, -11.806], [0.113, 4.009, -11.443], [-5.711, 7.968, -11.723], [-2.82, 2.164, -11.749], [-3.613, 9.307, -11.402], [-3.986, 4.492, -11.688], [-1.86, 6.882, -9.706], [-0.05, 5.356, -9.491], [-2.002, 1.298, -9.662], [-5.74, 6.873, -9.582], [-3.817, 10.91, -9.663], [-3.797, 5.546, -9.581], [-1.909, 8.179, -7.734], [1.927, 2.762, -7.659], [-0.042, 4.028, -7.602], [-1.963, 2.691, -7.723], [-3.831, 9.553, -7.704], [-3.845, 4.107, -7.713], [-1.931, 6.828, -5.787], [-5.76, 6.8, -5.765], [-1.942, 1.356, -5.779], [-3.838, 5.443, -5.776], [-0.002, 0.012, -5.769], [-0.025, 5.449, -5.745], [-3.846, 4.08, -3.846], [-3.846, 9.519, -3.846], [0.0, 4.08, -3.846], [-1.923, 8.159, -3.846], [1.923, 2.72, -3.846], [-1.923, 2.72, -3.846], [-1.923, 6.8, -1.923], [-5.77, 6.8, -1.923], [-1.923, 1.36, -1.923], [-3.846, 5.44, -1.923], [0.0, 0.0, -1.923], [0.0, 5.44, -1.923], [-3.846, 4.08, 0.0], [-3.846, 9.519, 0.0], [0.0, 4.08, 0.0], [-1.923, 8.159, 0.0], [1.923, 2.72, 0.0], [-1.923, 2.72, 0.0], [-1.923, 6.8, 1.923], [-5.77, 6.8, 1.923], [-1.923, 1.36, 1.923], [-3.846, 5.44, 1.923], [0.0, 0.0, 1.923], [0.0, 5.44, 1.923], [-3.846, 4.08, 3.846], [-3.846, 9.519, 3.846], [0.0, 4.08, 3.846], [-1.923, 8.159, 3.846], [1.923, 2.72, 3.846], [-1.923, 2.72, 3.846], [-1.935, 6.805, 5.779], [-5.769, 6.797, 5.722], [-1.912, 1.351, 5.809], [-3.848, 5.442, 5.723], [0.012, -0.006, 5.779], [-0.012, 5.447, 5.811], [-3.849, 4.021, 7.57], [1.924, 2.778, 7.567], [-3.836, 9.536, 7.724], [-1.932, 8.138, 7.726], [-0.007, 4.11, 7.775], [-1.917, 2.687, 7.773], [-5.776, 6.824, 9.397], [-3.845, 5.416, 9.4], [-1.888, 6.72, 9.624], [-0.033, 0.071, 9.624], [0.0, 4.945, 10.023], [-1.93, 1.848, 10.019], [1.92, 2.796, 11.236], [-3.859, 3.998, 11.233], [2.092, 5.206, 11.286], [-0.168, 7.026, 11.285], [-0.967, 3.394, 11.57], [-6.962, 5.161, 11.878], [-2.658, 7.064, 11.881], [-4.209, 8.471, 12.968], [-1.572, 9.192, 12.97], [-2.582, 4.821, 13.03], [0.64, 1.965, 13.026], [2.229, 6.527, 13.329], [-0.325, 5.7, 13.323], [-3.429, 2.462, 14.228], [1.489, 4.322, 14.22], [-4.814, 6.111, 14.379], [-2.375, 7.104, 14.455], [-7.257, 5.119, 14.452], [-0.971, 3.393, 14.482], [-5.443, 3.844, 15.668], [-4.19, 8.382, 15.669], [0.959, 2.04, 15.699], [-2.901, 4.741, 15.704], [2.23, 6.554, 15.752], [-0.321, 5.669, 15.751], [1.56, 4.297, 17.005], [-3.502, 2.487, 17.007], [-4.818, 6.112, 16.998], [-7.37, 5.205, 17.032], [-0.967, 3.391, 17.027], [-2.257, 7.019, 17.034], [0.953, 2.028, 18.395], [-0.342, 5.661, 18.416], [-5.462, 3.846, 18.395], [-4.176, 8.373, 18.381], [-1.601, 1.126, 18.421], [-2.892, 4.754, 18.4], [-0.971, 3.392, 19.738], [-2.266, 7.022, 19.705], [-7.371, 5.188, 19.708], [1.597, 4.297, 19.724], [-3.534, 2.489, 19.727], [-4.811, 6.111, 19.741], [-1.611, 1.139, 21.069], [-2.895, 4.749, 21.074], [-4.177, 8.38, 21.051], [0.96, 2.029, 21.046], [-0.331, 5.655, 21.054], [-5.46, 3.843, 21.06], [-3.527, 2.491, 22.398], [-4.794, 6.104, 22.404], [1.607, 4.299, 22.384], [-0.951, 3.399, 22.412], [-2.254, 7.016, 22.428], [-7.392, 5.207, 22.411]]}}], "notes_on_the_results": {"notes": ["in all of its cells the two crystals have mixed, so the interface isn't abrupt: the barrier there is that of the mixed layer found, and not of the contact's own crystal and face, and the interface energy includes the heat of that reaction, as far as this thin cell and short search let it go", "the search could add or remove atoms at the chemical potentials given, as if from a reservoir, and the interface energy includes what that gained; had the two crystals been their only source, with pure elements left over, the same cells would give 0.34 J/m², or less if those elements reacted in turn"]}, "run_times": ["structure search with the learned potential PET-MAD, 4 runs (95 to 205 atoms): 540 to 1,309 s each on 16 vCPUs (AMD EPYC).", "r²SCAN relaxation in our DFT code, 2 runs (95 to 151 atoms): 122 to 203 s each on 16 vCPUs (AMD EPYC).", "r²SCAN single point in our DFT code (95 atoms): 251 s on 16 vCPUs (AMD EPYC).", "r²SCAN single point in our DFT code (151 atoms): 214 s on 16 vCPUs (AMD EPYC)."]}